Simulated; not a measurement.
{"formula": "La2AgGa2", "space_group": "C2/m", "property": "Bader charges", "method": {"name": "r²SCAN, with Bader's analysis of the density", "program": "our DFT code", "known_error": "In our tests on over 100 crystals, our DFT code's and VASP's mean charges of an element differed by 0.01 e in the median, and by about 0.3 e at most, in perchlorates, where our DFT code's match a calculation with all the electrons."}, "notes": ["Sites are numbered by element in the order of the structure's list, and are given only where an element's atoms differ by 0.05 e or more.", "A Bader charge is not an oxidation state: in a salt it's usually smaller, and in an alloy it also counts how the atoms share the space.", "Our own script averages the atoms' charges, and gives any maximum of the density on a bond between two like atoms of a non-metal or metalloid to those atoms.", "Electrons between the atoms, as in an electride, count as an atom's unless the density has a maximum there."], "structure": {"cell": {"a": 10.99, "b": 4.675, "c": 11.342, "beta": 118.71}, "sites": [["La", "4i", 0.0811, 0, 0.39], ["La", "4i", 0.3039, 0, 0.8331], ["Ag", "4i", 0.3893, 0, 0.1553], ["Ga", "4i", 0.0699, 0, 0.9386], ["Ga", "4i", 0.3749, 0, 0.3942]], "relaxed_in": "r²SCAN", "starting_structure": "a calculated one from the Alexandria database"}, "values": {"mean_charges_e": {"La": 1.36, "Ag": -0.84, "Ga": -0.94}, "charges_of_unlike_sites_e": {"La1": 1.3, "La2": 1.42, "Ga1": -0.62, "Ga2": -1.26}, "mean_basin_volumes_Å3": {"La": 25.2, "Ag": 24.8, "Ga": 26.2}}, "ground_state": {"method": "r²SCAN", "program": "our DFT code", "energy_above_hull_meV_per_atom": 30, "magnetic_order": "none"}, "run_times": {"this_property": ["Our DFT code, r²SCAN single point with Bader charges (10 atoms, 450 k-points): 28 s on 16 vCPUs (AMD EPYC)."]}}